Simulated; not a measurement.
{"formula": "Ca2InRh3O8", "space_group": "R3m", "property": "band gap under pressure", "method": {"name": "r²SCAN, from cells of slightly less and more volume with the shape and atoms relaxed, at 0 K", "program": "dft", "known_error": "In our tests of r²SCAN on nine mostly stiff crystals without moments, the gap's dE/d ln V was on average 1.0 eV from the measured one and its dE/dP 7 meV per GPa, though a soft crystal's error per GPa can be many times that."}, "notes": ["The remaining notes are on the crystal's structure and ground state.", "The gap of an oxide of Zn, Cd, In or tetravalent Sn in r²SCAN is often half the real one."], "structure": {"cell": {"a": 6.359, "c": 15.287}, "sites": [["Ca", "3a", 0, 0, 0], ["Ca", "3a", 0, 0, 0.3796], ["In", "3a", 0, 0, 0.6161], ["Rh", "9b", 0.1694, 0.8306, 0.833], ["O", "3a", 0, 0, 0.2308], ["O", "3a", 0, 0, 0.7627], ["O", "9b", 0.1519, 0.8481, 0.1], ["O", "9b", 0.1764, 0.8236, 0.571]], "relaxed_in": "r²SCAN", "starting_structure": "a calculated one from the Alexandria database"}, "values": {"gap_slope_with_pressure_meV_per_GPa": 12.8, "gap_slope_with_log_volume_eV": -1.98, "least_direct_gap_slope_with_log_volume_eV": -1.98, "hydrostatic_bulk_modulus_GPa": 155}, "ground_state": {"method": "r²SCAN", "program": "dft", "energy_above_hull_meV_per_atom": 114, "band_gap_eV": 0.66, "magnetic_order": "none"}, "notes_on_the_results": {"notes": ["With 2% less and more volume (steps of 0.02 in ln V), and the shape and atoms relaxed, the pressure changes by +3.25 and −2.94 GPa, which is a bulk modulus of 155 GPa. Each 1% of volume changes a by 0.26% and c by 0.48%.", "The r²SCAN gap changes by +41 meV when squeezed and by −38 meV when stretched, so dE/d ln V is −1.98 eV and dE/dP is 12.8 meV per GPa.", "The gap stays direct, so the least direct gap has nearly the same slope."]}, "run_times": {"this_property": ["r²SCAN relaxation in a fixed cell, 5 runs (14 atoms, 6×6×6 k-mesh): from 10 s (3 steps) to 15 s (5 steps) on 16 vCPUs (AMD EPYC), summing to 63 s.", "r²SCAN single point with band energies, 3 runs (14 atoms, 5×5×5 k-mesh, bands at 35 k-points): 18 to 20 s each on 4 vCPUs (AMD EPYC), summing to 57 s.", "Together these used 21 vCPU-minutes."]}}